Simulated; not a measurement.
{"formula": "HfZrMnIr", "space_group": "F-43m", "property": "plasma frequency and Fermi velocity", "method": {"name": "r²SCAN", "program": "The DFT code and BoltzTraP2 26.3.1", "known_error": "In our tests on 28 metals, its plasma frequencies missed the measured ones by 13% in the median and were mostly too high, most of all in the magnets Fe and FeSn, at 1.7 and 2.6 times the measured."}, "notes": ["BoltzTraP2 interpolated the bands from 1661 irreducible k-points. The sums over the Fermi surface are at 300 K, without spin–orbit coupling. The plasma frequency is Drude's, unscreened. All electrons are taken to have one mean free path λ, which isn't calculated. Correlations that make electrons heavier are left out."], "structure": {"cell": {"a": 6.443}, "sites": [["Hf", "4a", 0, 0, 0], ["Zr", "4b", 0.5, 0.5, 0.5], ["Mn", "4c", 0.25, 0.25, 0.25], ["Ir", "4d", 0.75, 0.75, 0.75]], "relaxed_in": "r²SCAN", "starting_structure": "a calculated one from the Alexandria database"}, "values": {"plasma_frequency_eV": 2.89, "rms_fermi_velocity_1e5_m_per_s": 5.45, "resistivity_times_mean_free_path_1e-16_ohm_m2": 34.7}, "ground_state": {"method": "r²SCAN", "program": "dft", "energy_above_hull_meV_per_atom": 94, "magnetic_order": "none"}, "notes_on_the_results": {"notes": ["On their own k-mesh, these sums have 0.18 states per eV and atom at the Fermi level."]}, "run_times": {"this_property": ["r²SCAN single point with band energies, 8 runs (4 atoms, 9×9×9 k-mesh): from 7 s (bands at 47 k-points) to 22 s (bands at 320 k-points) on 4 vCPUs (AMD EPYC), summing to 2.0 min.", "r²SCAN single point with band energies (4 atoms, 9×9×9 k-mesh, bands at 1,661 k-points): 14 s on 16 vCPUs (AMD EPYC).", "BoltzTraP2, band interpolation and Boltzmann transport, 5 runs (4 atoms, 4 bands): from 8 s (47 irreducible k-points) to 39 s (1,661 irreducible k-points) on 4 vCPUs (AMD EPYC), summing to 74 s.", "Together these used 17 vCPU-minutes."]}}